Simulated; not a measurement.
{"formula": "SrTiIr", "space_group": "P4/nmm", "property": "electric field gradients and quadrupole couplings", "method": {"name": "r²SCAN", "program": "dft", "known_error": "These runs use's own PAW data, which differ from the ground state's."}, "notes": ["The gradients are for atoms at rest. Vzz is the tensor's principal value of largest size. A coupling is the size of eQVzz/h, for the isotope's tabulated quadrupole moment Q (Stone, IAEA, INDC(NDS)-0833, 2021).", "Spin–orbit coupling is left out, which can move the gradients at and beside Ir. In our tests it moved some heavy elements' by next to nothing, and Bi's in Bi₂Se₃ by over half."], "caution": "Some of these results are doubtful; see the notes after them.", "values": {"sites": {"Sr": {"Vzz_1e21_V_per_m2": 1.06, "asymmetry": 0.0, "isotope": "87Sr", "quadrupole_coupling_size_MHz": 7.81, "highest_NQR_line_MHz": 1.3}, "Ti": {"Vzz_1e21_V_per_m2": 2.78, "asymmetry": 0.0, "isotope": "49Ti", "quadrupole_coupling_size_MHz": 16.6, "highest_NQR_line_MHz": 3.55}, "Ir": {"Vzz_1e21_V_per_m2": -12.5, "asymmetry": 0.0, "Vzz_axis": "along c", "isotope": "191Ir", "quadrupole_coupling_size_MHz": 247, "highest_NQR_line_MHz": 124}}}, "structure": {"origin_choice": 2, "cell": {"a": 4.267, "c": 8.517}, "sites": [["Sr", "2c", 0.25, 0.25, 0.3287], ["Ti", "2a", 0.75, 0.25, 0], ["Ir", "2c", 0.25, 0.25, 0.8419]], "relaxed_in": "r²SCAN", "starting_structure": "a calculated one from the Alexandria database"}, "ground_state": {"method": "r²SCAN", "program": "dft", "energy_above_hull_meV_per_atom": null, "magnetic_order": "none"}, "notes_on_the_results": {"notes": ["By Löwdin's projections in the DFT code, Ir's d orbitals hold 8.11 electrons, and dxy + dx²−y² − (dxz + dyz)/2 − dz² is −0.03, with z along the axis of Vzz. These counts move charge from anions to cations, so they compare only between sites with like neighbours, and to about 0.03 electron. A positive imbalance makes Vzz more positive, but uneven p orbitals, which aren't counted, often outweigh it.", "The gradient at Ir is less sure than the known error says.", "At Sr and Ti, a coarser mesh of k-points may change the gradient by up to a quarter, or by 0.04 × 10²¹ V/m² where it is small.", "The remaining notes are on the crystal's structure and ground state.", "We don't give the energy above the hull, which is in doubt."]}, "run_times": {"this_property": ["r²SCAN single point with electric field gradients (6 atoms, 2,560 k-points): 31 s on 4 vCPUs (Intel Xeon).", "r²SCAN single point with electric field gradients on a coarser k-mesh as a check (6 atoms, 1,210 k-points): 24 s on 4 vCPUs (Intel Xeon).", "r²SCAN single point (6 atoms, 512 k-points): 12 s on 4 vCPUs (AMD EPYC).", "Together these used 4.5 vCPU-minutes."]}}